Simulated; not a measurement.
{"material": "amorphous Dy₀.₉Al₀.₁O₀.₉₁N₀.₃₉ on GaN", "family": "amorphous insulators on GaN and silicon carbide", "design": {"channel": "GaN", "host": "Dy", "guest": "Al", "share": 0.1, "nitrogen": 0.3}, "what": "one cell of amorphous Dy₀.₉Al₀.₁O₀.₉₁N₀.₃₉", "formula": "Al4Dy39N17O39", "method": "Quenched from the melt with the learned potential PET-MAD, which also gave the vibrations, and relaxed with its cell in r²SCAN (our DFT code). The gap with vibrations is from one snapshot, so its difference from the gap at rest is noisy. A gap is at Γ. It passes over one filled level for every 20 anions, and up to as many empty ones that are spread over fewer than ten atoms. The optical permittivity is from r²SCAN in VASP.", "check_against_measurements": {"summary": "Barriers for holes were compared with 18 photoemission values from three groups, mostly of simple oxides on GaN. A change of insulator within one group's values was 0.63 eV off, against 1.03 eV for predicting no change, but among the metal oxides alone it was hardly better than predicting no change. Barriers for electrons failed the same check (1.6 eV off, no better than no change), and oxynitrides, the interface's own dipole and the other properties are unchecked.", "properties": {"barrier for holes": {"bar": "missed, with an error in a change of 0.63 eV, where 0.5 was allowed and predicting no change gives 1.03", "least_change_taken_as_resolved": "0.65 eV"}}, "failed": {"barrier for electrons": "an error in a change of 1.63 eV, against a bar of 0.50 and 1.60 for predicting no change"}}, "known_limit": "Against 12 measured cases on GaN and SiC, ten of this method's conduction edges were within about 0.8 eV, as often high as low. MgO's was about 3 eV too low, and that of an oxide of Al and Ti 1.5 eV too high. So a change in the barrier for electrons between insulators was no better than predicting none. Where our DFT code holds a lanthanide's 4f shell in the core, it uses pslibrary's PAW files with an added f projector. That projector was set by agreement with VASP, so a repeat in VASP isn't wholly independent.", "caveats": ["The learned potential treated Dy as Y. DFT has Dy with its 4f shell in the core, so the edges leave out any 4f levels.", "By our own rule, a cell is partly crystallised if its cations' strongest Bragg peak is over half a perfect crystal's. Glassy ones have 0.15 to 0.4 of it, and some lie between.", "The hybrid's gaps of these glasses can miss those of real films by about 2 eV either way. Silica's is 9.9 eV against a measured 8.9 (Afanas'ev and Stesmans, 2000), and MgO's barriers on GaN are 2.3 eV for holes and 0.1 for electrons, against a measured 1.2 and 2.8 (Supardan and colleagues, 2019)."], "quench_ps": 13.8, "partly_crystallised": false, "density_g_cm3": 7.922, "optical_permittivity_zz": 4.533, "gap_ev": {"r2scan": 2.777, "hse06": 3.511, "dielectric_dependent_pbe0": 4.009, "dielectric_dependent_pbe0_with_vibrations": 3.757}, "cations": {"Al": {"anions_around": 4.0, "median_bond_angstrom": 1.839}, "Dy": {"anions_around": 5.564, "median_bond_angstrom": 2.299}}, "largest_force_left_ev_angstrom": 0.048, "structure_from_learned_potential": {"lattice_angstrom": [[11.563, 0.0, 0.0], [0.0, 11.563, 0.0], [0.0, 0.0, 11.563]], "sites_fractional": [["O", 0.3481, 0.0933, 0.1545], ["Dy", 0.9743, 0.0658, 0.3954], ["Dy", 0.0394, 0.3543, 0.3273], ["Dy", 0.5048, 0.4553, 0.2976], ["O", 0.4689, 0.8929, 0.1325], ["O", 0.0518, 0.7218, 0.4454], ["Dy", 0.2465, 0.7837, 0.7286], ["Dy", 0.4948, 0.7231, 0.2126], ["Dy", 0.3109, 0.6564, 0.984], ["Dy", 0.3846, 0.5271, 0.6701], ["O", 0.9085, 0.8738, 0.0268], ["N", 0.1322, 0.2041, 0.424], ["Dy", 0.4192, 0.9891, 0.3019], ["Dy", 0.7851, 0.6003, 0.7212], ["O", 0.8803, 0.0296, 0.8101], ["O", 0.2605, 0.8236, 0.9057], ["O", 0.0684, 0.021, 0.2439], ["O", 0.9454, 0.473, 0.7623], ["Dy", 0.6496, 0.5499, 0.0188], ["N", 0.4352, 0.2269, 0.6562], ["Dy", 0.3041, 0.9743, 0.0088], ["Al", 0.0364, 0.5873, 0.8162], ["O", 0.6392, 0.1521, 0.0329], ["O", 0.5464, 0.6295, 0.379], ["N", 0.8111, 0.4453, 0.9983], ["Dy", 0.0652, 0.0646, 0.8061], ["O", 0.395, 0.8733, 0.6539], ["Dy", 0.07, 0.3267, 0.656], ["O", 0.6997, 0.2361, 0.7788], ["Dy", 0.9255, 0.5982, 0.3655], ["N", 0.1272, 0.0734, 0.9979], ["O", 0.6604, 0.6519, 0.8574], ["Dy", 0.1471, 0.5617, 0.517], ["O", 0.1855, 0.1425, 0.6659], ["Dy", 0.4667, 0.0403, 0.6012], ["N", 0.1328, 0.5881, 0.9492], ["N", 0.2417, 0.4151, 0.6173], ["Dy", 0.1654, 0.7344, 0.2815], ["O", 0.3867, 0.051, 0.8543], ["Dy", 0.7816, 0.0878, 0.6602], ["N", 0.1573, 0.5388, 0.3093], ["Dy", 0.2583, 0.4507, 0.1736], ["Dy", 0.8179, 0.8544, 0.8573], ["O", 0.0929, 0.6571, 0.6881], ["Dy", 0.5713, 0.1168, 0.8626], ["N", 0.9861, 0.4493, 0.4881], ["Al", 0.0745, 0.2342, 0.0001], ["O", 0.4414, 0.2676, 0.938], ["O", 0.483, 0.4495, 0.5147], ["Al", 0.5987, 0.5664, 0.5165], ["O", 0.6195, 0.9893, 0.6981], ["N", 0.8596, 0.2234, 0.3309], ["Dy", 0.7138, 0.8267, 0.5151], ["N", 0.7142, 0.4764, 0.5738], ["O", 0.9037, 0.2341, 0.6383], ["N", 0.4279, 0.5652, 0.1289], ["O", 0.9845, 0.6883, 0.181], ["N", 0.1167, 0.3187, 0.1318], ["N", 0.3642, 0.3269, 0.2806], ["Dy", 0.9432, 0.0408, 0.1045], ["N", 0.8218, 0.7842, 0.6692], ["N", 0.5783, 0.6944, 0.6079], ["O", 0.9132, 0.2143, 0.0255], ["O", 0.5616, 0.1, 0.2483], ["O", 0.6728, 0.1983, 0.5245], ["Dy", 0.5461, 0.7905, 0.777], ["Dy", 0.8287, 0.3354, 0.4967], ["Dy", 0.4861, 0.2352, 0.1207], ["Dy", 0.6371, 0.9784, 0.0993], ["N", 0.7901, 0.9768, 0.22], ["Dy", 0.3295, 0.2958, 0.489], ["Dy", 0.7075, 0.0905, 0.3618], ["O", 0.3935, 0.6605, 0.8097], ["Dy", 0.8681, 0.3146, 0.858], ["O", 0.3295, 0.0719, 0.4607], ["Dy", 0.9785, 0.522, 0.0724], ["O", 0.2158, 0.7816, 0.1105], ["Dy", 0.7941, 0.3125, 0.1511], ["Dy", 0.8225, 0.7898, 0.194], ["O", 0.8963, 0.4576, 0.2364], ["Dy", 0.9992, 0.8179, 0.6051], ["N", 0.0754, 0.2702, 0.8459], ["O", 0.0816, 0.8782, 0.7692], ["O", 0.5488, 0.9328, 0.4455], ["O", 0.9301, 0.6842, 0.879], ["O", 0.3485, 0.8038, 0.3303], ["O", 0.6161, 0.3794, 0.1705], ["Dy", 0.5988, 0.3203, 0.6395], ["O", 0.6417, 0.9157, 0.9165], ["O", 0.3038, 0.6611, 0.5747], ["O", 0.088, 0.9716, 0.5225], ["Dy", 0.0728, 0.7863, 0.98], ["Dy", 0.3115, 0.2241, 0.8053], ["Al", 0.1863, 0.0869, 0.5223], ["O", 0.6685, 0.7041, 0.1276], ["Dy", 0.4337, 0.7684, 0.4966], ["O", 0.7956, 0.7321, 0.3754], ["O", 0.8203, 0.991, 0.4961], ["Dy", 0.1961, 0.164, 0.2254]]}, "structure_after_r2scan": {"lattice_angstrom": [[11.724, -0.18, 0.211], [-0.18, 11.689, -0.179], [0.211, -0.179, 11.186]], "sites_fractional": [["O", 0.3349, 0.0786, 0.1702], ["Dy", 0.9665, 0.0804, 0.4295], ["Dy", 0.0786, 0.3693, 0.326], ["Dy", 0.4988, 0.4695, 0.2923], ["O", 0.4703, 0.9002, 0.128], ["O", 0.0575, 0.717, 0.4438], ["Dy", 0.2661, 0.749, 0.7456], ["Dy", 0.5053, 0.734, 0.2123], ["Dy", 0.3124, 0.661, 0.9986], ["Dy", 0.3824, 0.4854, 0.6638], ["O", 0.8993, 0.8867, 0.018], ["N", 0.1436, 0.1951, 0.4279], ["Dy", 0.4156, 0.9837, 0.3171], ["Dy", 0.8014, 0.5887, 0.7086], ["O", 0.8889, 0.0193, 0.7757], ["O", 0.3758, 0.8123, 0.9011], ["O", 0.0347, 0.0085, 0.2582], ["O", 0.9521, 0.472, 0.7587], ["Dy", 0.6589, 0.5311, 0.0243], ["N", 0.4403, 0.2986, 0.7148], ["Dy", 0.3143, 0.9627, 0.0068], ["Al", 0.0371, 0.5896, 0.8165], ["O", 0.6017, 0.1434, 0.0288], ["O", 0.5513, 0.6386, 0.3725], ["N", 0.8339, 0.4546, 0.0202], ["Dy", 0.0711, 0.0546, 0.8015], ["O", 0.3798, 0.8688, 0.655], ["Dy", 0.0641, 0.3324, 0.6377], ["O", 0.7133, 0.2843, 0.7783], ["Dy", 0.904, 0.594, 0.4053], ["N", 0.1229, 0.0808, 0.004], ["O", 0.6543, 0.5842, 0.8392], ["Dy", 0.1638, 0.5657, 0.5046], ["O", 0.2219, 0.1242, 0.6836], ["Dy", 0.4146, 0.0474, 0.6683], ["N", 0.13, 0.6007, 0.9477], ["N", 0.2364, 0.4037, 0.5782], ["Dy", 0.1591, 0.7345, 0.2701], ["O", 0.3799, 0.0861, 0.863], ["Dy", 0.7697, 0.1127, 0.6644], ["N", 0.1549, 0.543, 0.2666], ["Dy", 0.2805, 0.4234, 0.1286], ["Dy", 0.8315, 0.8508, 0.8351], ["O", 0.1046, 0.6493, 0.684], ["Dy", 0.5467, 0.2036, 0.8593], ["N", 0.0002, 0.4509, 0.4957], ["Al", 0.0574, 0.2284, 0.998], ["O", 0.3801, 0.3025, 0.9988], ["O", 0.5043, 0.4556, 0.5048], ["Al", 0.6099, 0.5784, 0.5053], ["O", 0.5902, 0.0755, 0.7222], ["N", 0.8547, 0.1903, 0.3058], ["Dy", 0.7209, 0.8243, 0.5115], ["N", 0.7404, 0.4982, 0.5293], ["O", 0.9173, 0.2168, 0.5836], ["N", 0.4296, 0.5748, 0.1323], ["O", 0.9889, 0.7028, 0.1655], ["N", 0.1068, 0.3173, 0.1267], ["N", 0.3544, 0.341, 0.2778], ["Dy", 0.9065, 0.0515, 0.1324], ["N", 0.8459, 0.7632, 0.6431], ["N", 0.5858, 0.6999, 0.609], ["O", 0.899, 0.2109, 0.0235], ["O", 0.5268, 0.1365, 0.3088], ["O", 0.6858, 0.2194, 0.5163], ["Dy", 0.5413, 0.7279, 0.8021], ["Dy", 0.8383, 0.3318, 0.4573], ["Dy", 0.4732, 0.2215, 0.1535], ["Dy", 0.6269, 0.9628, 0.0473], ["N", 0.743, 0.9629, 0.1978], ["Dy", 0.3278, 0.2747, 0.462], ["Dy", 0.6889, 0.0746, 0.3614], ["O", 0.3786, 0.6072, 0.8173], ["Dy", 0.8757, 0.3339, 0.8696], ["O", 0.3353, 0.0692, 0.4828], ["Dy", 0.0092, 0.5216, 0.1016], ["O", 0.2152, 0.8094, 0.0892], ["Dy", 0.7986, 0.3205, 0.1612], ["Dy", 0.815, 0.7869, 0.181], ["O", 0.8985, 0.4436, 0.2745], ["Dy", 0.0254, 0.808, 0.6153], ["N", 0.0705, 0.2659, 0.8388], ["O", 0.1172, 0.8674, 0.8043], ["O", 0.5583, 0.9121, 0.4225], ["O", 0.9294, 0.6898, 0.861], ["O", 0.3418, 0.7971, 0.3322], ["O", 0.6163, 0.3809, 0.1688], ["Dy", 0.6127, 0.3468, 0.6237], ["O", 0.6556, 0.8584, 0.8828], ["O", 0.3182, 0.6461, 0.5788], ["O", 0.0787, 0.9824, 0.5561], ["Dy", 0.055, 0.7895, 0.9888], ["Dy", 0.2814, 0.2465, 0.8388], ["Al", 0.1902, 0.0831, 0.5328], ["O", 0.6686, 0.6966, 0.1118], ["Dy", 0.4394, 0.7684, 0.5003], ["O", 0.7941, 0.7337, 0.3636], ["O", 0.7976, 0.0, 0.5037], ["Dy", 0.1666, 0.1363, 0.2012]]}, "run_times": ["r²SCAN and HSE06 on the channel's crystal in our DFT code (4 atoms): 11 s on 16 vCPUs (Intel Xeon).", "melt, quench and vibrations of the glass with PET-MAD, 6 runs (99 atoms): 1,153 to 1,555 s each on 4 vCPUs (AMD EPYC).", "r²SCAN relaxation of the glass in our DFT code, 6 runs (99 atoms): 160 to 822 s each on 16 vCPUs (Intel Xeon).", "levels of the glass in our DFT code, once with HSE06 and twice with dielectric-dependent PBE0, 6 runs (99 atoms): 350 to 639 s each on 16 vCPUs (Intel Xeon).", "melt and quench of the insulator on the channel with PET-MAD, 10 runs (284 atoms): 993 to 1,616 s each on 16 vCPUs (AMD EPYC, Intel Xeon).", "r²SCAN relaxation of the stack in our DFT code, 10 runs (374 atoms): 540 to 2,486 s each on 16 vCPUs (Intel Xeon)."]}